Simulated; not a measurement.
{"formula": "KBS4O14", "space_group": "Cc", "property": "orbital make-up of the electronic states", "method": {"name": "r²SCAN, with Löwdin's projections of the states", "program": "our DFT code", "known_error": "In our tests on 61 crystals, our DFT code and VASP agreed within 0.05 eV on a centre and 1 point on a share nine times in ten, but another choice of orbitals often changes a share by 10 to 60% of itself, and typically moves a centre by 0.1 eV, or by 0.3 for an early metal's d and 0.7 for a metal's p."}, "notes": ["Our DFT code projects the states on free atoms' orbitals, made orthogonal by Löwdin's method, and our own script averages over energy, so counts and shares are approximate.", "A shell's centre is the mean energy of the middle 80% of its filled states, over all its element's atoms, and its marks are the means around their 10% and 90% points. Its count includes its share of the bonds, so a formally empty shell has one too.", "Energies are from the valence-band top, and states are counted down to −12 eV, or −17 for K 3p. A shell may have gaps between its marks, so its centre is a mean and needn't be a level. Weight in a distant band can pull a mark far out, and the centre too.", "The shares of the highest filled and the lowest empty state are means over any states that are degenerate with them. Those within 0.3 eV can differ, since a flatter band nearby can outweigh that state.", "The remaining notes are on the crystal's structure and ground state.", "The gap in r²SCAN is typically 20 to 30% too narrow, by our tests."], "caution": "Some of these results are doubtful; see the notes after them.", "values": {"filled_shells": {"K 3p": {"electrons_per_atom": 6.0, "centre_eV": -9.84, "lower_mark_eV": -10.0, "upper_mark_eV": -9.7}, "B 2p": {"electrons_per_atom": 1.1, "centre_eV": -7.45, "lower_mark_eV": -10.3, "upper_mark_eV": -2.9}, "S 3p": {"electrons_per_atom": 1.4, "centre_eV": -6.41, "lower_mark_eV": -10.9, "upper_mark_eV": -2.5}, "O 2p": {"electrons_per_atom": 4.8, "centre_eV": -2.83, "lower_mark_eV": -7.6, "upper_mark_eV": -0.3}}, "shares_within_0.3_eV_of_the_valence_band_top_percent": {"O 2p": 98, "the rest": 1}, "shares_within_0.3_eV_of_the_conduction_band_bottom_percent": {"O 2p": 21, "S 3p": 5, "the rest": 73}, "shares_of_the_highest_filled_state_percent": {"O 2p": 99, "the rest": 1}, "shares_of_the_lowest_empty_state_percent": {"O 2p": 17, "S 3p": 4, "the rest": 79}}, "structure": {"cell": {"a": 11.512, "b": 14.755, "c": 13.786, "beta": 94.48}, "sites": [["K", "4a", 0.0008, 0.0144, 0.0005], ["K", "4a", 0.0871, 0.4684, 0.577], ["B", "4a", 0.2594, 0.237, 0.8075], ["B", "4a", 0.3086, 0.2175, 0.295], ["S", "4a", 0.1491, 0.0799, 0.7625], ["S", "4a", 0.1815, 0.2168, 0.4501], ["S", "4a", 0.227, 0.4086, 0.8488], ["S", "4a", 0.2828, 0.1575, 0.1159], ["S", "4a", 0.3185, 0.3443, 0.1559], ["S", "4a", 0.3717, 0.3566, 0.7017], ["S", "4a", 0.3901, 0.0894, 0.8233], ["S", "4a", 0.4309, 0.2027, 0.4608], ["O", "4a", 0.053, 0.0411, 0.8059], ["O", "4a", 0.122, 0.133, 0.435], ["O", "4a", 0.133, 0.2876, 0.5032], ["O", "4a", 0.134, 0.4266, 0.7777], ["O", "4a", 0.1558, 0.1811, 0.7893], ["O", "4a", 0.1643, 0.0659, 0.6625], ["O", "4a", 0.1971, 0.1097, 0.0572], ["O", "4a", 0.2201, 0.2561, 0.3545], ["O", "4a", 0.2273, 0.4048, 0.1755], ["O", "4a", 0.2317, 0.3078, 0.8772], ["O", "4a", 0.2444, 0.4619, 0.9345], ["O", "4a", 0.2536, 0.2634, 0.0913], ["O", "4a", 0.2546, 0.1537, 0.2231], ["O", "4a", 0.2627, 0.0401, 0.8274], ["O", "4a", 0.2868, 0.2779, 0.7138], ["O", "4a", 0.3072, 0.1901, 0.5088], ["O", "4a", 0.3296, 0.4081, 0.6188], ["O", "4a", 0.3504, 0.4177, 0.799], ["O", "4a", 0.3582, 0.1863, 0.8542], ["O", "4a", 0.3657, 0.2927, 0.2471], ["O", "4a", 0.398, 0.1693, 0.3561], ["O", "4a", 0.4034, 0.1423, 0.1068], ["O", "4a", 0.4146, 0.3747, 0.1063], ["O", "4a", 0.4223, 0.0868, 0.7261], ["O", "4a", 0.4586, 0.2967, 0.4623], ["O", "4a", 0.4594, 0.0486, 0.9006], ["O", "4a", 0.4901, 0.3304, 0.7138], ["O", "4a", 0.5067, 0.1388, 0.5089]], "relaxed_in": "r²SCAN", "starting_structure": "a calculated one from the Materials Project"}, "ground_state": {"method": "r²SCAN", "program": "our DFT code", "energy_above_hull_meV_per_atom": 0, "magnetic_order": "none"}, "notes_on_the_results": {"notes": ["What a shell has below the lowest energy that is counted, as in the 2s bands of N, O and F, is left out, so its count can be short. That limit may run through a band here, so the marks and centres of B 2p and S 3p may depend on it.", "The highest energy at which K 3p holds most of the states is −9.68 eV, and the next band begins 0.70 eV above that.", "The rest of the states lies in shells that aren't named, such as most elements' outer s, or in no orbital, as between the atoms. At the conduction-band bottom it is so large that the named shells are a poor description. Most metals' empty p shells aren't projected on, so their neighbours' counts and shares take in part of that weight."]}, "run_times": {"this_property": ["Our DFT code, r²SCAN single point with density of states (80 atoms, 3×3×3 k-mesh, 144-point k-mesh for the density of states): 9.7 min on 16 vCPUs (AMD EPYC)."]}}